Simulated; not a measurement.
{"step": "MoOCl2* → MoOCl* + Cl*", "face": "Mo(110)", "about": "Part of a network of reactions for the thermal atomic layer deposition of Mo on itself. The slab was cut from the crystal at rev-vdW-DF2's lattice (a = 3.149 Å), and is 6.7 Å thick, with its lowest 50% of atoms held. In rev-vdW-DF2's tests of this slab with Cl, CO and an adatom, a finer k-mesh than the energies' moved an energy of adsorption by up to 0.03 eV (1.5%), a wider cell (where the site was the same) by 0.02 eV (0.8%), and more held layers by 0.02 eV (0.9%), where the percentages are of those energies' mean size. ", "method": "Plane-wave PAW DFT in our DFT code. rev-vdW-DF2 made the structures and vibrations, from starts that learned potentials proposed, and r²SCAN+rVV10, optB88-vdW and RPBE are single points on those structures. optB88-vdW is close kin to rev-vdW-DF2, so their agreement shows little, and RPBE has no dispersion, so it binds large fragments too weakly. A star marks what is adsorbed. Each fragment is alone in its cell on a clean face, where a film that grows is crowded and rough. Energies are electronic, with no zero-point energy unless they say so. The slab is Mo64, with its lowest 32 atoms held, in a cell of 1.12 nm² by 25 Å, with a dipole correction. Its k-mesh is 2×2 shifted for structures and 3×3 for energies, which are extrapolated from a Gaussian smearing of 0.2 eV. Each energy had a search for lower electronic states. rev-vdW-DF2's also tested for a magnet, and the other methods have spin only where it found one. Wavenumbers are with the slab held still, so by the reduced mass the stretch of a bond to one of its atoms is too low, by up to about half where that atom is much the lighter. Reactants and products are each at their lowest found, and apart, from runs that aren't among those timed here. Atoms count as bonded within 1.22 times the sum of their covalent radii plus 0.1 Å, and hollows of different stacking aren't told apart.", "search": "The learned potential PET-MAD began 18 scans and 40 guesses with the bonds half made, and refined the lowest, which it also tried at 24 other places. Another learned potential climbed from 32 copies of the lowest tops. DFT tried 5 of the lowest paths, and a lower one may exist. Moves between sites and conformers are taken to be faster than the step. One calculator jumped between all these structures, which is the likely cause of any warning on its trajectory's energy.", "known_errors": ["Against 15 barriers of small molecules on Ru, Rh, Ir and NiAl, derived from measurements (three are those of functionals that match molecular beams, one of them RPBE), the mean absolute error was 0.41 eV (46% of the mean size) in rev-vdW-DF2, 0.50 (55%) in r²SCAN+rVV10, 0.35 (39%) in optB88-vdW and 0.16 (18%) in RPBE. On average rev-vdW-DF2 put the 7 from the gas 0.56 eV (77%) too low, the 5 splittings on the surface 0.29 eV (31%) too low and the 3 recombinations 0.28 eV (22%) too high. In rev-vdW-DF2, 29 differences between them of over 0.2 eV (0.87 on average) were 58% off, and 86% had the right sign. So rev-vdW-DF2 missed our pass mark (0.2 eV and 25%, with differences under 50% off and 85% right in sign). RPBE met it. Trends between faces are barely tested. No measured case had a halogen, a precursor or a large ligand, or was on Mo or a silicide.", "In all 26 whole reactions that were checked against tabulated enthalpies (of metal halides, carbonyls and RuO₄), all four methods put the way from the gaseous precursor to the film too far uphill, by a mean 1.6 to 1.9 eV a molecule (47% to 57% of the mean size). Their spread doesn't show this error, and how it's shared among the steps is unknown.", "A random 162 steps were searched again on PET-MAD alone, about three times as hard and from another seed. In rev-vdW-DF2 its top was over 0.1 eV lower (about 14% of a typical barrier) in 24, and that much higher in 11. Only 10 of the lower ones were converged saddles that lead to the products, and those were at most 0.5 eV lower.", "As a test of the program alone, VASP made r²SCAN+rVV10 single points on the same structures for 1099 steps of smaller fragments without spin. Its barriers differed from our DFT code's by a mean 0.004 eV (0.6% of their mean size), and by at most 0.03."], "outcome": "The top is a saddle that was converged on DFT's forces, with a negative curvature along its mode. DFT relaxations from its two sides gave the structures before and after it. Those could stop at 0.05 eV/Å, so either may be a shelf and no true minimum.", "top_above_the_reactants_eV": {"rev-vdW-DF2": 0.12, "r²SCAN+rVV10": 0.07, "optB88-vdW": 0.14, "RPBE": 0.0, "range": "0.14 eV, of values near zero (0.07 eV without RPBE)"}, "reaction_energy_eV": {"rev-vdW-DF2": -0.69, "r²SCAN+rVV10": -0.73, "optB88-vdW": -0.66, "RPBE": -0.65, "range": "0.08 eV, 12% of their mean size (0.07 eV without RPBE)", "signs": "agree"}, "rates": {"about": "By transition-state theory, at kT/h over the highest in free energy of the top and the two sides, with no tunnelling, diffusion or count of equivalent paths. Where two fragments meet, a constant is per site, and is to be multiplied by both coverages. The adsorbate's atoms vibrate harmonically on a rigid slab, with imaginary modes and those under 50 cm⁻¹ raised to that, which understates the entropy of what is loosely bound.", "°C": [200, 300, 400], "forward": {"rev-vdW-DF2_zero_point_change_to_the_top_eV": -0.01, "rev-vdW-DF2_prefactor_over_the_top_at_300_°C_per_s": "2.5e+12", "log10_rate_constant_per_s": {"rev-vdW-DF2": [11.1, 11.4, 11.5], "r²SCAN+rVV10": [11.7, 11.8, 11.9], "optB88-vdW": [11.0, 11.3, 11.4], "RPBE": [12.5, 12.5, 12.5], "range": [1.5, 1.2, 1.1], "range_without_RPBE": [0.7, 0.5, 0.5]}}, "backward": {"rev-vdW-DF2_zero_point_change_to_the_top_eV": -0.01, "rev-vdW-DF2_prefactor_over_the_top_at_300_°C_per_s": "7.6e+12", "log10_rate_constant_per_s": {"rev-vdW-DF2": [4.3, 5.8, 6.9], "r²SCAN+rVV10": [4.4, 5.9, 7.0], "optB88-vdW": [4.5, 6.0, 7.0], "RPBE": [6.1, 7.3, 8.2], "range": [1.8, 1.5, 1.3], "range_without_RPBE": [0.2, 0.2, 0.1]}}}, "in_rev-vdW-DF2": {"apart": {"MoOCl2*": "Mo to 4 Mo; Cl to 1 Mo (×2); O to 3 Mo", "MoOCl*": "Mo to 4 Mo; Cl to 1 Mo; O to 3 Mo", "Cl*": "Cl to 3 Mo"}, "along_the_path": {"before": {"eV_against_the_top_on_the_structures_mesh": -0.08, "parting_Mo1–Cl3_Å": 2.52, "bonded": "Mo to 4 Mo; Cl to 3 Mo; O to 3 Mo"}, "top": {"eV_against_the_top_on_the_structures_mesh": 0.0, "parting_Mo1–Cl3_Å": 2.69, "bonded": "Mo to 4 Mo; Cl to 2 Mo; O to 3 Mo"}, "after": {"eV_against_the_top_on_the_structures_mesh": -0.58, "parting_Mo1–Cl3_Å": 3.68, "bonded": "Mo to 4 Mo; Cl to 3 Mo; O to 3 Mo"}}, "at_the_top": {"bonds_to_the_slab_Å": {"Mo1–Mo(s)": [2.49, 2.52, 2.76, 2.92], "Cl3–Mo(s)": [2.56, 2.56], "O4–Mo(s)": [2.09, 2.11, 2.2]}, "own_bonds_Å": {"Mo1–Cl2": 2.32, "Mo1–Cl3": 2.69, "Mo1–O4": 2.12}, "bader_charge_e": -1.47, "bader_charges_e": {"Mo1": 0.77, "Cl2": -0.55, "Cl3": -0.59, "O4": -1.1}, "work_function_eV": {"clean": 4.84, "with_it": 5.43}, "d_band_centre_of_the_bonded_atoms_when_clean_eV": -0.21, "largest_move_of_a_slab_atom_Å": 0.14, "wavenumbers_cm-1": "74i 28 73 117 150 157 179 220 335 365 382 462", "structure_Å": "Mo1 0.00 0.00 1.87; Cl2 -0.14 -0.14 4.18; Cl3 -0.78 2.57 2.10; O4 0.43 -2.02 1.38; Mo(s) -0.95 -1.28 -0.04; Mo(s) -1.72 1.27 0.11; Mo(s) 1.93 -1.30 0.12; Mo(s) 1.10 1.30 0.01; Mo(s) 0.10 3.86 0.07; Mo(s) 0.16 -3.80 0.12"}}, "run_times": ["a search for a fragment's poses with the learned potential PET-MAD (68 atoms): 163 s on 16 vCPUs (AMD EPYC).", "a search for a step's saddles with the learned potential PET-MAD (68 atoms): 596 s on 16 vCPUs (AMD EPYC).", "rev-vdW-DF2 search for a saddle and its ends in our DFT code, with the learned potential PET-MAD choosing the steps, 2 runs (68 atoms): 486 to 827 s each on 16 vCPUs (AMD EPYC).", "rev-vdW-DF2 relaxation of a slab in our DFT code (64 atoms): 29 s on 16 vCPUs (AMD EPYC).", "rev-vdW-DF2 single point on a slab in our DFT code, with a search for lower electronic states, 3 runs (64 to 68 atoms): 20 to 344 s each on 16 vCPUs (AMD EPYC).", "r²SCAN+rVV10 single point on a slab in our DFT code, with a search for lower electronic states, 2 runs (64 to 68 atoms): 166 to 176 s each on 16 vCPUs (AMD EPYC).", "optB88-vdW single point on a slab in our DFT code, with a search for lower electronic states, 2 runs (64 to 68 atoms): 41 to 44 s each on 16 vCPUs (AMD EPYC).", "RPBE single point on a slab in our DFT code, with a search for lower electronic states, 2 runs (64 to 68 atoms): 44 to 45 s each on 16 vCPUs (AMD EPYC).", "searches for saddles and their ends with a learned potential, and not DFT (68 atoms): 24 s on one shared H100.", "rev-vdW-DF2 force constants of an adsorbate by finite differences in our DFT code (68 atoms): 364 s on 16 vCPUs (AMD EPYC)."]}